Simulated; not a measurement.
{"formula": "Cd2SeS", "space_group": "P-4m2", "property": "point defect", "of": {"defect": "N on Se's site"}, "method": {"name": "HSE06 supercell at one k-point, with the atoms held where r²SCAN+rVV10 left them after a search in PBEsol, and corrected for its size", "program": "VASP 6.6.1, with our DFT code for the band gap and the permittivities, and pydefect 0.10.1 for the correction", "known_error": "Only two deep acceptors' levels were checked, which were 0.06 and 0.13 eV deeper than measured; it binds localised holes less deeply than our study in r²SCAN, by up to 2 eV in the widest gaps."}, "notes": ["Charges from +3 to −1 were calculated, in a supercell of 48 atoms whose images lie 11.2 Å apart. There, at one mean-value k-point, away from Γ, VASP relaxed 15 defect structures with PBEsol, and then, with r²SCAN+rVV10, the best at each charge that the defect held. A relaxation stops, often at its first step in the second functional, once it is predicted to gain under 4 meV more in the first or 8 meV in the second, and that gain is counted. One that runs out of steps may have up to 50 meV left. The size correction (after Kumagai and Oba) uses a static permittivity of 9.4.", "Only the nearest neighbours are listed, so longer bonds may be left out.", "The remaining notes are on the crystal's structure and ground state.", "The gap in r²SCAN+rVV10 is typically 20 to 30% too narrow, by our tests."], "structure": {"cell": {"a": 4.226, "c": 5.973}, "sites": [["Cd", "2g", 0, 0.5, 0.2621], ["Se", "1a", 0, 0, 0], ["S", "1c", 0.5, 0.5, 0.5]], "relaxed_in": "r²SCAN+rVV10", "starting_structure": "a calculated one from the Open Quantum Materials Database"}, "values": {"host_band_gap_eV": 1.76, "stable_charges": [0, -1], "further_charges_may_be_stable": true, "transition_levels": [{"charges": "0/-1", "above_valence_band_eV": 0.4, "below_conduction_band_eV": 1.36}]}, "ground_state": {"method": "r²SCAN+rVV10", "program": "our DFT code", "energy_above_hull_meV_per_atom": 7, "magnetic_order": "none"}, "notes_on_the_results": {"notes": ["VASP then ran HSE06 on three of the defect's structures and on the perfect cell, with the atoms held. Those are the states that were stable in r²SCAN or might become so, and the hybrid hasn't tested any other charge. The valence-band top is the perfect cell's highest level, moved by r²SCAN's step from its k-point to the true top, and the gap of 1.8 eV is HSE06's by our DFT code.", "As the Fermi level rises through the gap, the defect's charge goes from 0 to −1. (0/−1) lies 0.40 eV above the valence-band top and 1.36 eV below the conduction-band bottom. No positive state was found to be stable in the gap (but no starting structure put a second hole into the first one's distortion).", "Counting from the valence-band top, the study from r²SCAN+rVV10's energies, in the same gap, has (0/−1) at 0.42 eV. That study's energy at a charge of 0 isn't plain r²SCAN's, whose self-interaction tends to spread a carrier. The trapped hole's energy is taken from its orbital, as calculated in the same structure without that carrier.", "At a charge of −1, it has 4 Cd at 2.17 Å, where Se had 4 Cd at 2.63 Å. At a charge of 0, with one unpaired electron and 67% of the atoms' spin on one N, it has 4 Cd at 2.19 to 2.33 Å, where Se had 4 Cd at 2.63 Å.", "With self-interaction taken out, the study in r²SCAN traps a hole 0.42 eV from the valence-band top, at a charge of 0. Methods can differ by half an eV or more on such a carrier, even on one structure."]}, "run_times": {"this_property": ["Our DFT code, r²SCAN single point, 2 runs (4 atoms): 4 s (96 k-points) and 8 s (392 k-points) on 4 vCPUs (AMD EPYC).", "Our DFT code, r²SCAN single point with band energies, 2 runs (4 atoms, 96 k-points): 6 s (bands at 3 k-points) and 7 s (bands at 78 k-points) on 4 vCPUs (AMD EPYC).", "Our DFT code, HSE06 single point with band energies (4 atoms, 245 k-points, bands at 1 k-point): 75 s on 16 vCPUs (Intel Xeon).", "Our DFT code, r²SCAN single point with band energies (4 atoms, 245 k-points, bands at 4 k-points): 10 s on 4 vCPUs (Intel Xeon).", "Our DFT code, r²SCAN DFPT Γ-point phonons, permittivity and Born charges with their ground state (4 atoms, 216 k-points, 1,000-point k-mesh for the density and further k-points of its own for the field's response): 3.3 min on 4 vCPUs (Intel Xeon).", "pydefect, finite-size charge corrections, 22 runs: 2 to 3 s each on 4 vCPUs, summing to 49 s.", "Its runs, timed or not, include those on the perfect crystal, and the semilocal search for the defect's structures."]}}